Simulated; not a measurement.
{"formula": "WSe2", "space_group": "P6_3/mmc", "property": "point defect", "of": {"defect": "interstitial Fe"}, "method": {"name": "r²SCAN+rVV10 supercell at one k-point, searched from several starting structures in PBEsol, corrected for its size, and set against HSE06's band edges, with the energies of the states that are stable or nearly so from a larger supercell of 114 atoms", "program": "VASP 6.6.1, with our DFT code for the band edges and the permittivity, and pydefect 0.10.1 for the correction", "known_error": "Twenty-nine levels of Ti to Cu, nearly all in tetrahedral semiconductors, were 0.2 eV from measured ones on average, but both in gaps of over 3.5 eV were 0.8 too high; formation energies were 0.5 eV off for Schottky and Frenkel pairs, nearly all in halides, and a like calculation of neutral oxygen vacancies was 0.8 eV off; those tests had no larger supercell."}, "notes": ["Charges from +4 to −2 were calculated, in a supercell of 54 atoms whose images lie 9.9 Å apart. There, at one mean-value k-point, away from Γ, VASP relaxed 37 defect structures with PBEsol, and then, with r²SCAN+rVV10, the best at each charge that the defect held. A relaxation stops, often at its first step in the second functional, once it is predicted to gain under 4 meV more in the first or 8 meV in the second, and that gain is counted. One that runs out of steps may have up to 50 meV left. The size correction (after Kumagai and Oba) uses a static permittivity of 6.4 to 14.6 by axis.", "Where Fe has a partly filled d or f shell, its levels are less sure, since r²SCAN misplaces such a shell.", "The remaining notes are on the crystal's structure and ground state.", "The gap in r²SCAN+rVV10 is typically 20 to 30% too narrow, by our tests."], "caution": "Some of these results are doubtful; see the notes after them.", "values": {"host_band_gap_eV": 1.5, "stable_charges": [1, 0, -1], "transition_levels": [{"charges": "+1/0", "above_valence_band_eV": 1.0, "below_conduction_band_eV": 0.5}, {"charges": "0/-1", "above_valence_band_eV": 1.35, "below_conduction_band_eV": 0.15}], "formation_energy_with_fermi_level_at_valence_band_top_eV": {"+2": 1.83, "+1": 1.76, "0": 2.77, "-1": 4.12, "-2": 5.74}, "formation_energy_with_fermi_level_in_mid_gap_eV": 2.52, "growth_for_these_energies": {"favours_the_defect": "most", "chemical_potentials_from_elements_at_0_K_eV": {"Fe": 0.0}, "in_equilibrium_with": ["elemental Fe"]}, "unpaired_electrons": {"+1": 3, "0": 2, "-1": 1}, "capture_of_a_carrier": {"charge_before": 0, "captures": "hole", "zero_phonon_line_eV": 1.0, "relaxation_energy_eV": 0.18, "mean_phonon_energy_meV": 25, "huang_rhys_factor": 7.2, "classical_barrier_to_nonradiative_capture_eV": 0.92, "emission_peak_if_radiative_eV": 0.82, "emission_width_at_300_K_eV": 0.24}}, "structure": {"cell": {"a": 3.3, "c": 13.149}, "sites": [["W", "2c", "1/3", "2/3", 0.25], ["Se", "4f", "1/3", "2/3", 0.6233]], "relaxed_in": "r²SCAN+rVV10", "starting_structure": "a measured one from the Crystallography Open Database"}, "ground_state": {"method": "r²SCAN+rVV10", "program": "our DFT code", "energy_above_hull_meV_per_atom": 0, "magnetic_order": "none"}, "notes_on_the_results": {"notes": ["Aligned by the mean electrostatic potential, HSE06's valence-band top lies 0.18 eV below r²SCAN+rVV10's, and its conduction-band bottom 0.20 eV above r²SCAN+rVV10's, whose gap is 1.12 eV with the supercell's settings. These values leave out spin–orbit coupling, which narrows the ground state's gap by 0.08 eV. Unless it is said below, a deep level stays put while those edges move, so its depth changes by that edge's shift.", "With r²SCAN+rVV10, VASP also relaxed the states that are stable or nearly so in a larger supercell, of 114 atoms whose images lie 14.4 Å apart, and corrected them likewise. That changed their energies by +0.17 eV at +2, +0.04 eV at +1, +0.01 eV at 0, +0.01 eV at −1 and +0.05 eV at −2. The results include those changes, while the structures, the relaxation that follows a capture and any other state's energy are the first cell's. Counting from the valence-band top, the first cell alone gave (+2/+1) at 0.06 eV; (+1/0) at 1.04 eV; (0/−1) at 1.35 eV.", "At a charge of +1, with three unpaired electrons and 87% of the atoms' spin on one Fe, it has 4 Se at 2.28 to 2.33 Å. At a charge of 0, with two unpaired electrons and 85% of the atoms' spin on one Fe, it has 4 Se at 2.25 to 2.29 Å. At a charge of −1, with one unpaired electron and 71% of the atoms' spin on one Fe, it has 4 Se at 2.22 to 2.27 Å and 1 W at 2.71 Å.", "At a charge of 0 the defect can capture a hole from the valence-band top, which frees 1.00 eV. The atoms then move, by 2.6 amu^½ Å in mass-weighted distance, and give 0.18 eV to phonons, so the emission peaks at 0.82 eV. By the forces that set off that motion, the phonons' mean energy is 25 meV, and so the Huang–Rhys factor is 7.2. That makes the band 0.16 eV wide at half its height in the cold, and 0.24 eV at 300 K. The two states' parabolas cross 0.92 eV up, which is the classical barrier to capture without light. Any error in HSE06's gap passes into these energies. Stiff modes rule the phonons' mean energy, so the Huang–Rhys factor is a lower bound. This isn't the light of a transition within Fe's own d or f shells, which wasn't calculated. In our tests in GaN, this method's emission peaks were 0.15 to 0.9 eV too low.", "These numbers aren't settled, and are only for information. With the Fermi level at the valence-band top, the formation energy came out at 4.20 eV at a charge of +4.", "At a charge of −2, where it isn't stable, the last carriers may be the band's own, which only so small a cell holds near the defect. The level (0/−1) lies inside r²SCAN's own conduction band, and would leave the gap if it moved with that edge to HSE06's. Only its likeliest places were calculated, so a lower one may have been missed. Only the nearest neighbours are listed, so longer bonds may be left out.", "The functionals r²SCAN+rVV10 and HSE06 agree that this defect can turn positive (a donor level), but not on whether it can also turn negative (an acceptor level): in r²SCAN+rVV10 it is stable at a charge of +1, 0 and −1; in HSE06 at +2, +1 and 0. A level counts here however deep it is, and needn't dope the crystal. The one level that can be compared is (+1/0): r²SCAN+rVV10 and HSE06 put it 67% and 95% of the way up their gaps, and differ by 28% of the gap. These results aren't independent: the hybrid starts from r²SCAN+rVV10's structures and spins and tries no other charge, and r²SCAN+rVV10 takes HSE06's band edges. The defect wasn't calculated in DD-RSH-CAM.", "Across a series of dopants between the atoms in this crystal, r²SCAN+rVV10, HSE06 and DD-RSH-CAM mostly agree on the trend of the levels that all three give as values. Among 8 dopants, 18 pairs of those levels have the same charges and lie at least 5% of the gap apart in some functional, and all three put 17 of these pairs in the same order. That leaves out any level that one of them doesn't settle, on which they may agree less. On whether a dopant can turn positive, negative, both or neither anywhere in the gap, they agree for 10 of the 11 whose stable charges all three give."]}, "run_times": {"this_property": ["Our DFT code, r²SCAN single point, 2 runs (6 atoms): 4 s (363 k-points) and 6 s (98 k-points) on 4 vCPUs.", "Our DFT code, r²SCAN single point with band energies, 3 runs (6 atoms): from 4 s (98 k-points, bands at 27 k-points) to 15 s (243 k-points, bands at 4 k-points) on 4 vCPUs, summing to 28 s.", "Our DFT code, HSE06 single point with band energies (6 atoms, 128 k-points, bands at 3 k-points): 21 s on 16 vCPUs (AMD EPYC).", "Our DFT code, r²SCAN DFPT Γ-point phonons, permittivity and Born charges with their ground state (6 atoms, 128 k-points, further k-points of its own for the field's response): 44 s on 4 vCPUs (AMD EPYC 9R45).", "pydefect, finite-size charge corrections, 43 runs: 1 to 3 s each on 4 vCPUs (AMD EPYC), summing to 1.8 min.", "Its runs, timed or not, include those on the perfect crystal, and any on an element, but not those behind its hull of competing phases."]}}